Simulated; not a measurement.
{"formula": "Y4Te3S", "space_group": "R-3m", "property": "orbital make-up of the electronic states", "method": {"name": "r²SCAN+rVV10, with Löwdin's projections of the states", "program": "our DFT code", "known_error": "In our tests on 61 crystals, our DFT code and VASP agreed within 0.05 eV on a centre and 1 point on a share nine times in ten, but another choice of orbitals often changes a share by 10 to 60% of itself, and typically moves a centre by 0.1 eV, or by 0.3 for an early metal's d and 0.7 for a metal's p."}, "notes": ["Our DFT code projects the states on free atoms' orbitals, made orthogonal by Löwdin's method, and our own script averages over energy, so counts and shares are approximate.", "A shell's centre is the mean energy of the middle 80% of its filled states, over all its element's atoms, and its marks are the means around their 10% and 90% points. Its count includes its share of the bonds, so a formally empty shell has one too.", "Energies are from the Fermi level, and states are counted down to −17 eV. A shell may have gaps between its marks, so its centre is a mean and needn't be a level. Weight in a distant band can pull a mark far out, and the centre too.", "Densities of states are of both spins, and are converged to about 5%, except beside narrow peaks and in dips. Those at the Fermi level are averaged over about 0.1 eV, so beside a steep edge they take in its tail.", "The rest of the states lies in shells that aren't named, such as most elements' outer s, or in no orbital, as between the atoms. Most metals' empty p shells aren't projected on, so their neighbours' counts and shares take in part of that weight.", "The d shell of Y is wide enough to take in part of the neighbours' states, so its weight in the filled states and at the Fermi level can be too high.", "These states are calculated without spin–orbit coupling, which would split Te 5p."], "structure": {"cell": {"a": 4.187, "c": 42.46}, "sites": [["Y", "6c", 0, 0, 0.1349], ["Y", "6c", 0, 0, 0.3755], ["Te", "3a", 0, 0, 0], ["Te", "6c", 0, 0, 0.2456], ["S", "3b", 0, 0, 0.5]], "relaxed_in": "r²SCAN+rVV10", "starting_structure": "a calculated one from the Alexandria database"}, "values": {"filled_shells": {"Y 4d": {"electrons_per_atom": 2.2, "centre_eV": null, "lower_mark_eV": null, "upper_mark_eV": -0.4}, "Te 5s": {"electrons_per_atom": 1.6, "centre_eV": -12.89, "lower_mark_eV": -13.3, "upper_mark_eV": -12.5}, "Te 5p": {"electrons_per_atom": 4.5, "centre_eV": -4.55, "lower_mark_eV": -5.9, "upper_mark_eV": -3.4}, "S 3p": {"electrons_per_atom": 4.6, "centre_eV": -5.63, "lower_mark_eV": -6.5, "upper_mark_eV": -4.5}}, "states_at_the_fermi_level_per_eV_per_atom": 0.39, "mean_states_per_eV_per_atom_in_ranges_from_the_fermi_level": {"−1.5 to 0 eV": 0.31, "−0.3 to 0 eV": 0.39, "0 to 0.3 eV": 0.51, "0 to 1.5 eV": 0.81}, "shares_at_the_fermi_level_percent": {"Y 4d": 84, "Te 5p": 6, "S 3p": 1, "Te 5s": 1, "the rest": 8}, "states_at_the_fermi_level_per_eV_per_atom_of_its_element": {"Y 4d": 0.65, "Te 5s": 0.006, "Te 5p": 0.065, "S 3p": 0.029}}, "ground_state": {"method": "r²SCAN+rVV10", "program": "our DFT code", "energy_above_hull_meV_per_atom": 55, "magnetic_order": "none"}, "notes_on_the_results": {"notes": ["Part of Y 4d lies far down, among the s bands, which pull its lower mark down to −9.6 eV, and can pull its centre too, which comes out at −3.48 eV, so neither is given as a value.", "Within 1.5 eV of the Fermi level the density of states, per eV and atom and averaged over about 0.1 eV, is highest (1.29) at the upper end of that range. Within 1.5 eV of the Fermi level it is lowest (0.14) at the lower end of that range."]}, "run_times": {"this_property": ["Our DFT code, r²SCAN+rVV10 single point with density of states (8 atoms, 10×10×10 k-mesh, 18×18×18 k-mesh for the density of states): 35 s on 16 vCPUs (AMD EPYC)."]}}